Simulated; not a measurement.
{"formula": "CuNpI6", "space_group": "C2/m", "property": "band gap", "method": {"name": "HSE06, without phonons or spin–orbit coupling", "program": "dft", "known_error": "We have no test on such magnets, and in our tests on four magnetic dioxides of actinides HSE06 missed the measured gap by 0.3 eV on average."}, "notes": ["Whether the gap is direct is judged in the zone of the magnetic cell, which is twice as large as the crystal's primitive cell and folds its bands.", "HSE06 can hold up moments and open a false gap in a compound of more than divalent copper that is really a metal.", "Spin–orbit coupling, which is left out, splits a partly filled f shell, and may change this gap markedly.", "The remaining notes are on the crystal's structure and ground state.", "r²SCAN binds monovalent Cu in halides too weakly against divalent Cu and the metal, by 0.3 to 0.5 eV for each Cu atom in our tests against measurement. So it makes the real CuCl, CuBr and CuI unstable, and halides with less Cu too stable.", "A partly filled 5f shell has several states in r²SCAN, and a calculation can end in one that is up to 0.1 eV per atom above the lowest, with another gap and another ranking of the magnetic orders.", "The ground state's moments on neptunium are the spins alone, without the orbital moments that spin–orbit coupling brings. The real moments on neptunium, and their order, may be quite different, or they may vanish.", "r²SCAN puts the filled 5f levels of neptunium too high and the empty ones too low, so the real gap may be much wider than r²SCAN's, as it was by 1.5 to 2 eV in our tests of three dioxides.", "r²SCAN+rVV10 can choose the wrong magnetic order, or give one to a crystal that really has none."], "caution": "The crystal's structure or ground state is in some doubt; see the notes after the results.", "structure": {"cell": {"a": 7.392, "b": 12.157, "c": 7.429, "beta": 112.63}, "sites": [["Cu", "2a", 0, 0, 0], ["Np", "2d", 0, 0.5, 0.5], ["I", "4i", 0.2668, 0, 0.7405], ["I", "8j", 0.2163, 0.162, 0.2263]], "relaxed_in": "r²SCAN+rVV10", "starting_structure": "a guess, made by putting other elements into a known structure and scaling its cell"}, "values": {"band_gap_eV": 1.04, "gap_type": "indirect", "least_direct_gap_eV": 1.33, "band_gap_with_spin_orbit_eV": null}, "ground_state": {"method": "r²SCAN+rVV10", "program": "dft", "energy_above_hull_meV_per_atom": 56, "band_gap_eV": 0.44, "band_gap_with_spin_orbit_eV": 0.36, "magnetic_order": "antiferromagnetic"}, "notes_on_the_results": {"notes": ["HSE06 with spin–orbit coupling isn't set up here for magnets. The change that the coupling makes in r²SCAN+rVV10 would leave a gap of 0.96 eV, but what it does to this partly filled shell there needn't hold in HSE06.", "The remaining notes are on the crystal's structure and ground state.", "The ground state's band edges weren't searched for again with spin–orbit coupling, so its gap with that may be too wide."]}, "run_times": {"this_property": ["HSE06 single point with band energies, 2 runs (16 atoms, 12 k-points, bands at 9 k-points, spin-polarised): 23 to 24 min each on 32 vCPUs (Intel Xeon).", "PBEsol+U single point, 2 runs (16 atoms, 4 k-points, spin-polarised): 24 s to 5.8 min each on 4 vCPUs (Intel Xeon).", "PBEsol+U search for the lowest filling of the orbitals (16 atoms, 4 k-points, spin-polarised, light settings): 3.6 min on 4 vCPUs (Intel Xeon).", "Together these used 25 vCPU-hours."]}}